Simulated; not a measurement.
{"formula": "CeTe3", "space_group": "Cmcm", "property": "sound speeds, the Debye temperature, and rough estimates of the thermal conductivity", "method": {"name": "Christoffel's equation for sound, starting from the crystal as relaxed in vdW-DF-cx", "program": "VASP 6.6.1", "run_in": "vdW-DF-cx", "by_quantity": ["Debye temperature, longitudinal speed of sound, transverse speed of sound: vdW-DF-cx, from the elastic constants"], "in_general": "The elastic constants, from strained cells in the ground state's own method, give the speeds and the Debye temperature. Cahill's model gives the conductivity of a glass, and Slack's formula a rough one for the crystal, with no scattering calculated and the anharmonicity guessed from Poisson's ratio. In our test on 51 measured crystals, with r²SCAN's elastic constants, Slack's was typically off by a factor of 2.6, either way. The ground state's own program gives the stresses. Our own scripts fit the elastic constants to them, and apply the published formulas.", "caveats": ["The ground state's runs didn't search the filling of the open d or f shell, so a state of lower energy, perhaps with a gap, may have been missed."]}, "caution": "Some of these results are doubtful; see the notes after them.", "structure": {"cell": {"a": 4.383, "b": 25.014, "c": 4.384}, "sites": [["Ce", "4c", 0, 0.1671, 0.25], ["Te", "4c", 0, 0.2968, 0.25], ["Te", "4c", 0, 0.5709, 0.25], ["Te", "4c", 0, 0.9294, 0.25]], "relaxed_in": "vdW-DF-cx", "starting_structure": "a calculated one from the Materials Project"}, "values": {"longitudinal_sound_speed_of_a_polycrystal_in_km/s": 3.28, "shear_sound_speed_of_a_polycrystal_in_km/s": 1.85, "Debye_mean_of_the_sound_speeds_in_km/s": 2.0, "highest_sound_speed_in_any_direction_in_km/s": 4.24, "lowest_sound_speed_in_any_direction_in_km/s": 1.53, "acoustic_impedance_of_a_polycrystal_in_MRayl": 23.7, "Debye_temperature_from_the_elastic_constants_in_K": 192, "least_lattice_thermal_conductivity_at_300_K_by_Cahill's_model_in_W/(m_K)": 0.39, "lattice_thermal_conductivity_at_300_K_by_Slack's_formula_in_W/(m_K)": null}, "notes_on_the_results": {"notes": ["Sound, from the elastic constants by VASP's vdW-DF-cx: in a polycrystal 3.28 km/s lengthwise and 1.85 in shear, from a bulk modulus of 44.8 GPa, a shear modulus of 24.8 GPa and a density of 7.23 g/cm³. Its acoustic impedance is 23.7 MRayl.", "The three waves' speeds in km/s are 3.68, 2.62 and 1.58 along a; 2.77, 1.58 and 1.58 along b. Over all directions they range from 1.53 to 4.24.", "Debye temperature: 192 K, from a mean speed of 2.00 km/s, which is over the single crystal's directions and weights the slowest waves most.", "Cahill's model gives 0.39 W/(m K) at 300 K for the conductivity that its lattice would have as a glass, which is roughly the least that it could have.", "In vdW-DF-cx it is a metal, whose electrons carry and scatter heat, so Slack's estimate is left out.", "A strain moves atoms by up to 0.07 Å, so a constant may depend on the strain's size."]}, "run_times": {"this_calculation": ["The learned potential PET-OMat, finite-difference Hessian to precondition DFT's relaxation, 7 runs (8 atoms): 9 to 10 s each on 4 vCPUs (AMD EPYC), summing to 67 s.", "VASP, vdW-DF-cx relaxation in a fixed cell for the elastic constants, 7 runs (8 atoms, 16×16×16 k-mesh, spin-polarised): from 1.8 h (2 steps) to 9.7 h (3 steps) on 16 vCPUs, summing to 32 h.", "VASP, vdW-DF-cx single point for the elastic constants (8 atoms, 16×16×16 k-mesh, spin-polarised): 63 min on 16 vCPUs (AMD EPYC).", "Together these used 534 vCPU-hours."]}}